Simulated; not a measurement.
{"formula": "ThAsTe", "space_group": "P4/nmm", "property": "orbital make-up of the electronic states", "method": {"name": "r²SCAN+rVV10, with Löwdin's projections of the states", "program": "our DFT code", "known_error": "In our tests on 61 crystals, our DFT code and VASP agreed within 0.05 eV on a centre and 1 point on a share nine times in ten, but another choice of orbitals often changes a share by 10 to 60% of itself, and typically moves a centre by 0.1 eV, or by 0.3 for an early metal's d and 0.7 for a metal's p."}, "notes": ["Our DFT code projects the states on free atoms' orbitals, made orthogonal by Löwdin's method, and our own script averages over energy, so counts and shares are approximate.", "A shell's centre is the mean energy of the middle 80% of its filled states, over all its element's atoms, and its marks are the means around their 10% and 90% points. Its count includes its share of the bonds, so a formally empty shell has one too.", "Energies are from the Fermi level, and states are counted down to −12 eV, or −17 for Th 6d, As 4s, As 4p, Te 5s and Te 5p. A shell may have gaps between its marks, so its centre is a mean and needn't be a level. Weight in a distant band can pull a mark far out, and the centre too.", "Densities of states are of both spins, and are converged to about 5%, except beside narrow peaks and in dips. Those at the Fermi level are averaged over about 0.1 eV, so beside a steep edge they take in its tail.", "The rest of the states lies in shells that aren't named, such as most elements' outer s, or in no orbital, as between the atoms. Most metals' empty p shells aren't projected on, so their neighbours' counts and shares take in part of that weight.", "The d shell of Th is wide enough to take in part of the neighbours' states, so its weight in the filled states and at the Fermi level can be too high.", "The f shell of Th is empty in the free atom, so its count is mixed in from other states, and its weight in the filled states and at the Fermi level depends much on the projection.", "These states are calculated without spin–orbit coupling, which would split Te 5p, Th 5f and Th 6d.", "The remaining notes are on the crystal's structure and ground state.", "A real form can lie above another if it is made at high pressure or temperature. DFT can also misrank two forms, as r²SCAN puts rutile above anatase, and hcp Co above bcc."], "values": {"filled_shells": {"Th 6d": {"electrons_per_atom": 2.6, "centre_eV": null, "lower_mark_eV": null, "upper_mark_eV": -1.7}, "Th 5f": {"electrons_per_atom": 0.6, "centre_eV": -2.33, "lower_mark_eV": -5.7, "upper_mark_eV": -0.4}, "As 4s": {"electrons_per_atom": 1.6, "centre_eV": -10.85, "lower_mark_eV": -12.0, "upper_mark_eV": -7.5}, "As 4p": {"electrons_per_atom": 3.4, "centre_eV": -3.06, "lower_mark_eV": -5.3, "upper_mark_eV": -1.1}, "Te 5s": {"electrons_per_atom": 1.7, "centre_eV": -11.76, "lower_mark_eV": -12.3, "upper_mark_eV": -10.6}, "Te 5p": {"electrons_per_atom": 4.3, "centre_eV": -3.45, "lower_mark_eV": -5.1, "upper_mark_eV": -2.0}}, "states_at_the_fermi_level_per_eV_per_atom": 0.21, "mean_states_per_eV_per_atom_in_ranges_from_the_fermi_level": {"−1.5 to 0 eV": 0.24, "−0.3 to 0 eV": 0.24, "0 to 0.3 eV": 0.25, "0 to 1.5 eV": 0.9}, "shares_at_the_fermi_level_percent": {"As 4p": 37, "Th 6d": 25, "Th 5f": 24, "Te 5p": 6, "As 4s": 3, "the rest": 4}, "states_at_the_fermi_level_per_eV_per_atom_of_its_element": {"Th 6d": 0.16, "Th 5f": 0.15, "As 4s": 0.017, "As 4p": 0.24, "Te 5s": 0.002, "Te 5p": 0.039}}, "structure": {"origin_choice": 2, "cell": {"a": 4.309, "c": 8.829}, "sites": [["Th", "2c", 0.25, 0.25, 0.2415], ["As", "2a", 0.75, 0.25, 0], ["Te", "2c", 0.25, 0.25, 0.6282]], "relaxed_in": "r²SCAN+rVV10", "starting_structure": "a calculated one from the Materials Project"}, "ground_state": {"method": "r²SCAN+rVV10", "program": "our DFT code", "energy_above_hull_meV_per_atom": 12, "magnetic_order": "none"}, "notes_on_the_results": {"notes": ["Part of Th 6d lies far down, among the s bands, which pull its lower mark down to −10.9 eV, and can pull its centre too, which comes out at −4.14 eV, so neither is given as a value.", "Within 1.5 eV of the Fermi level the density of states, per eV and atom and averaged over about 0.1 eV, is highest (3.14) at the upper end of that range. Within 1.5 eV of the Fermi level it is lowest (0.21) at −0.55 eV.", "The remaining notes are on the crystal's structure and ground state.", "The crystal lies 12 meV per atom above another structure of this formula, one built by analogy with a form of UAsTe, in space group I4/mmm."]}, "run_times": {"this_property": ["Our DFT code, r²SCAN+rVV10 single point with density of states (6 atoms, 256 k-points, 1,800-point k-mesh for the density of states): 11 s on 16 vCPUs (AMD EPYC)."]}}